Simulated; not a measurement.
{"formula": "ZnMn2O8", "space_group": "P-3", "property": "band gap under pressure", "method": {"name": "r²SCAN+rVV10, from cells of slightly less and more volume with the shape and atoms relaxed, at 0 K", "program": "dft", "known_error": "In our tests of r²SCAN on nine mostly stiff crystals without moments, the gap's dE/d ln V was on average 1.0 eV from the measured one and its dE/dP 7 meV per GPa, though a soft crystal's error per GPa can be many times that."}, "notes": ["Its molecules, chains or layers are only weakly bound to one another, so the modulus, and any slope per GPa, is rough.", "The remaining notes are on the crystal's structure and ground state.", "The gap of an oxide of Zn, Cd, In or tetravalent Sn in r²SCAN+rVV10 is often half the real one."], "structure": {"cell": {"a": 4.976, "c": 6.825}, "sites": [["Zn", "1a", 0, 0, 0], ["Mn", "2d", "1/3", "2/3", 0.2538], ["O", "2d", "1/3", "2/3", 0.4828], ["O", "6g", 0.0425, 0.3495, 0.1747]], "relaxed_in": "r²SCAN+rVV10", "starting_structure": "a guess, made by putting other elements into another crystal's structure, and relaxing or resizing it with learned potentials"}, "values": {"gap_slope_with_pressure_meV_per_GPa": -63.1, "gap_slope_with_log_volume_eV": 1.56, "least_direct_gap_slope_with_log_volume_eV": 1.43, "hydrostatic_bulk_modulus_GPa": 24.8}, "ground_state": {"method": "r²SCAN+rVV10", "program": "dft", "energy_above_hull_meV_per_atom": 240, "band_gap_eV": 1.8, "magnetic_order": "none"}, "notes_on_the_results": {"notes": ["With 2% less and more volume (steps of 0.02 in ln V), and the shape and atoms relaxed, the pressure changes by +0.55 and −0.44 GPa, which is a bulk modulus of 24.8 GPa. Each 1% of volume changes a by 0.33% and c by 0.35%.", "The r²SCAN+rVV10 gap changes by −31 meV when squeezed and by +32 meV when stretched, so dE/d ln V is 1.56 eV and dE/dP is −63.1 meV per GPa.", "The least direct gap changes by −28 meV when squeezed and by +29 meV when stretched, so its dE/d ln V is 1.43 eV and its dE/dP is −57.6 meV per GPa."]}, "run_times": {"this_property": ["r²SCAN+rVV10 relaxation in a fixed cell, 7 runs (11 atoms, 288 k-points): from 6 s (1 step) to 20 s (6 steps) on 16 vCPUs (Intel Xeon), summing to 80 s.", "r²SCAN+rVV10 single point with band energies, 3 runs (11 atoms, bands at 51 k-points): from 6 s (81 k-points) to 12 s (72 k-points) on 4 vCPUs, summing to 25 s.", "Together these used 23 vCPU-minutes."]}}